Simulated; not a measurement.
{"formula": "Cs2SrPu2O7", "space_group": "I4/mmm", "property": "band gap", "method": {"name": "HSE06, without phonons or spin–orbit coupling", "program": "dft", "known_error": "We have no test on such magnets, and in our tests on four magnetic dioxides of actinides HSE06 missed the measured gap by 0.3 eV on average."}, "notes": ["HSE06 with spin–orbit coupling isn't set up here for magnets.", "Spin–orbit coupling, which is left out, splits a partly filled f shell, and may change this gap markedly.", "Coordinates of k are in the reciprocal axes of the conventional cell.", "The remaining notes are on the crystal's structure and ground state.", "A partly filled 5f shell has several states in r²SCAN, and a calculation can end in one that is up to 0.1 eV per atom above the lowest, with another gap and another ranking of the magnetic orders.", "r²SCAN puts the filled 5f levels of plutonium too high and the empty ones too low, so the real gap may be much wider than r²SCAN's, as it was by 1.5 to 2 eV in our tests of three dioxides.", "r²SCAN can choose the wrong magnetic order, or give one to a crystal that really has none."], "caution": "The crystal's structure or ground state is in some doubt; see the notes after the results.", "structure": {"cell": {"a": 4.343, "c": 23.429}, "sites": [["Cs", "4e", 0, 0, 0.1914], ["Sr", "2a", 0, 0, 0], ["Pu", "4e", 0, 0, 0.4103], ["O", "2b", 0, 0, 0.5], ["O", "4e", 0, 0, 0.326], ["O", "8g", 0, 0.5, 0.0791]], "relaxed_in": "r²SCAN", "starting_structure": "a calculated one from the Alexandria database"}, "values": {"band_gap_eV": 2.43, "gap_type": "indirect", "valence_top_at": "Γ", "conduction_bottom_at": "zone-boundary point k = (0.5, 0.5, 0)", "least_direct_gap_eV": 2.74, "least_direct_gap_at": "zone-boundary point k = (0.5, 0, 0.5)", "band_gap_with_spin_orbit_eV": null}, "ground_state": {"method": "r²SCAN", "program": "dft", "energy_above_hull_meV_per_atom": 24, "band_gap_eV": 0.94, "magnetic_order": "antiferromagnetic"}, "notes_on_the_results": {"notes": ["The remaining notes are on the crystal's structure and ground state.", "The ground state's moments on plutonium are the spins alone, without the orbital moments that spin–orbit coupling brings. The real moments on plutonium, and their order, may be quite different, or they may vanish.", "A distortion to a lower symmetry strains the crystal by up to 0.2% and shifts atoms by up to 0.03 Å, which is averaged out in the structure that is given."]}, "run_times": {"this_property": ["HSE06 single point with band energies, 2 runs (12 atoms, 35 k-points, bands at 5 k-points, spin-polarised): 13 to 36 min each on 16 vCPUs (Intel Xeon).", "PBEsol+U single point, 2 runs (12 atoms, 20 k-points, spin-polarised): 23 to 59 s each on 4 vCPUs (Intel Xeon).", "PBEsol+U search for the lowest filling of the orbitals (12 atoms, 20 k-points, spin-polarised, light settings): 3.1 min on 4 vCPUs (Intel Xeon).", "Together these used 13 vCPU-hours."]}}